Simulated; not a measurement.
{"formula": "Ba2Ag3Zn2", "space_group": "C2/m", "property": "electric field gradients and quadrupole couplings", "method": {"name": "r²SCAN", "program": "dft", "known_error": "In our tests on 74 crystals, 83 quadrupole couplings of various elements lay typically 10% from the measured ones, and within 25% four times in five, though small ones can be far off."}, "notes": ["The gradients are for atoms at rest. Vzz is the tensor's principal value of largest size. A coupling is the size of eQVzz/h, for the isotope's tabulated quadrupole moment Q (Stone, IAEA, INDC(NDS)-0833, 2021). A site's number counts its element's sites in the structure's order."], "caution": "Some of these results are doubtful; see the notes after them.", "values": {"sites": {"Ba": {"Vzz_1e21_V_per_m2": -4.53, "asymmetry": 0.83, "isotope": "137Ba", "quadrupole_coupling_size_MHz": 25.8, "highest_NQR_line_MHz": 14.3}, "Ag1": {"Vzz_1e21_V_per_m2": -13.0, "asymmetry": 0.28}, "Ag2": {"Vzz_1e21_V_per_m2": -3.5, "asymmetry": 0.65}, "Zn": {"Vzz_1e21_V_per_m2": 4.33, "asymmetry": 0.35, "Vzz_axis": "at 65° to its shortest bond (to Ag)", "isotope": "67Zn", "quadrupole_coupling_size_MHz": 12.8, "highest_NQR_line_MHz": 3.75}}}, "structure": {"cell": {"a": 11.001, "b": 4.9, "c": 7.157, "beta": 104.46}, "sites": [["Ba", "4i", 0.3651, 0, 0.2114], ["Ag", "2a", 0, 0, 0], ["Ag", "4i", 0.0997, 0, 0.3989], ["Zn", "4i", 0.3188, 0, 0.6733]], "relaxed_in": "r²SCAN", "starting_structure": "a calculated one from the Alexandria database"}, "ground_state": {"method": "r²SCAN", "program": "dft", "energy_above_hull_meV_per_atom": 112, "magnetic_order": "none"}, "notes_on_the_results": {"notes": ["At Ba, Ag1 and Ag2, a coarser mesh of k-points may change the gradient by up to a quarter, or by 0.04 × 10²¹ V/m² where it is small.", "Where the asymmetry is near 1, Vzz's sign and axis say little."]}, "run_times": {"this_property": ["r²SCAN single point with electric field gradients, 2 runs (7 atoms): 39 s (972 k-points) and 52 s (2,160 k-points) on 16 vCPUs (Intel Xeon)."]}}